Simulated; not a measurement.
{"series": "addition to dangling bonds, as the site changes (reaction: SiCl₂(g) → SiCl₂*; crystal: Si; face: (001)-2×1 with rebonded SB steps; cover of the other sites: H)", "what_changes": "the site", "about": "These values are gathered from the members' own records, and the series may have further members that aren't given here. A pair of members is compared in the methods that have both. The methods disagree on it if two put it in opposite orders, each by more than any stated margin, and it's otherwise too close to tell if one is within that margin. Signs are counted likewise. A percentage is null where the mean size is within the margin. Agreement between methods doesn't show that they're right.", "quantities": [{"quantity": "the reaction energy, in eV", "methods_and_checks": [{"for": ["at the two atoms of the upper terrace's last dimer (bare Si and bare Si)"], "about": "Plane-wave PAW DFT on slabs in the DFT code, with no zero-point terms. A learned potential proposed the structures, r²SCAN+rVV10 converged them, and any other method is a single point on those. This sort of step missed our check against measurements. Against the measured activation energy of acetylene's sticking on Si(001), with zero-point terms added and the lowest of our mechanisms, r²SCAN+rVV10 was 0.50 eV too low (311% of its size). On the same structures the error was 0.48 eV (302%) in HSE06-D3(BJ), 0.41 eV (255%) in rev-vdW-DF2, 0.01 eV (6%) in RPBE. An apparent activation energy of sticking is only a rough measure of the saddle's energy from the gas. RPBE has no dispersion term, so can put a state that dispersion binds, as it does a large adsorbed molecule, far too high. The methods' agreement is therefore also counted without it. A value “on a cluster” is a hybrid's on the slab, corrected to the named method on a cluster that is cut from it, and so isn't independent of that hybrid's."}, {"for": ["at two neighbouring rebonded atoms at a step's foot (bare Si and bare Si)"], "about": "Plane-wave PAW DFT on slabs in the DFT code, with no zero-point terms. A learned potential proposed the structures, r²SCAN+rVV10 converged them, and any other method is a single point on those. This sort of step missed our check against measurements. Against the measured activation energy of acetylene's sticking on Si(001), with zero-point terms added and the lowest of our mechanisms, r²SCAN+rVV10 was 0.50 eV too low (311% of its size). On the same structures the error was 0.48 eV (302%) in HSE06-D3(BJ), 0.41 eV (255%) in rev-vdW-DF2, 0.01 eV (6%) in RPBE. An apparent activation energy of sticking is only a rough measure of the saddle's energy from the gas. RPBE has no dispersion term, so can put a state that dispersion binds, as it does a large adsorbed molecule, far too high. The methods' agreement is therefore also counted without it."}], "members": [{"member": "at the two atoms of the upper terrace's last dimer (bare Si and bare Si)", "r²SCAN+rVV10": -2.83, "CCSD(T) on a cluster": -2.56, "HSE06-D3(BJ)": -2.85, "rev-vdW-DF2": -2.41, "RPBE": -2.03, "ωB97M-V on a cluster": -2.54}, {"member": "at two neighbouring rebonded atoms at a step's foot (bare Si and bare Si)", "r²SCAN+rVV10": -3.27, "HSE06-D3(BJ)": -3.4, "rev-vdW-DF2": -3.06, "RPBE": -2.46, "ωB97M-V": -3.25}], "agreement": {"margin": 0.03, "all methods but CCSD(T) on a cluster and RPBE and ωB97M-V on a cluster": {"on_each_member's_sign": {"agree": 2, "disagree": 0}, "on_each_pair's_order": {"agree": 1, "disagree": 0}}, "all methods": {"on_each_member's_sign": {"agree": 2, "disagree": 0}, "on_each_pair's_order": {"agree": 1, "disagree": 0}}, "HSE06-D3(BJ) against r²SCAN+rVV10": {"on_each_member's_sign": {"agree": 2, "disagree": 0}, "on_each_pair's_order": {"agree": 1, "disagree": 0}, "mean_difference": -0.075, "mean_absolute_difference_as_percent_of_the_mean_size": 2.5, "mean_absolute_difference_in_changes_between_members_as_percent_of_their_mean_size": 25.0}, "rev-vdW-DF2 against r²SCAN+rVV10": {"on_each_member's_sign": {"agree": 2, "disagree": 0}, "on_each_pair's_order": {"agree": 1, "disagree": 0}, "mean_difference": 0.315, "mean_absolute_difference_as_percent_of_the_mean_size": 10.3, "mean_absolute_difference_in_changes_between_members_as_percent_of_their_mean_size": 47.7}, "RPBE against r²SCAN+rVV10": {"on_each_member's_sign": {"agree": 2, "disagree": 0}, "on_each_pair's_order": {"agree": 1, "disagree": 0}, "mean_difference": 0.805, "mean_absolute_difference_as_percent_of_the_mean_size": 26.4, "mean_absolute_difference_in_changes_between_members_as_percent_of_their_mean_size": 2.3}}}]}